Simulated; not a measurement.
{"formula": "CaS", "space_group": "Fm-3m", "property": "effective masses", "method": {"name": "r²SCAN without spin–orbit coupling or phonons, as the bare bands' conductivity masses, averaged over each edge's carriers at 300 K", "program": "The DFT code and BoltzTraP2 26.3.1", "known_error": "In our tests against HSE06 with spin–orbit coupling, r²SCAN's mean masses were 8% off for the electrons of 12 semiconductors and 13% off for the holes of nine, which were mostly too light."}, "notes": ["The distance to the next band is the least at one k-point, among the states within 0.1 eV of the edge.", "Spin–orbit coupling splits a degenerate valence top, and in our tests on nine cubic crystals made the holes' density-of-states mass 1.8 times lighter.", "The remaining notes are on the crystal's structure and ground state.", "The gap in r²SCAN is typically 20 to 30% too narrow, by our tests."], "structure": {"cell": {"a": 5.696}, "sites": [["Ca", "4a", 0, 0, 0], ["S", "4b", 0.5, 0.5, 0.5]], "relaxed_in": "r²SCAN", "starting_structure": "a measured one from the Crystallography Open Database"}, "values": {"electron_mass_mₑ": 0.43, "electron_density_of_states_mass_mₑ": 1.1, "effective_density_of_conduction_states_at_300_K_per_cm3": 2.8e+19, "conduction_bottom_at": "X", "distance_to_the_next_conduction_band_eV": 3.2, "hole_mass_mₑ": 0.88, "hole_density_of_states_mass_mₑ": 1.8, "effective_density_of_valence_states_at_300_K_per_cm3": 5.8e+19, "valence_top_at": "Γ", "distance_to_the_next_valence_band_eV": 0.0}, "ground_state": {"method": "r²SCAN", "program": "dft", "energy_above_hull_meV_per_atom": 0, "magnetic_order": "none"}, "notes_on_the_results": {"notes": ["Three bands meet at the valence top."]}, "run_times": {"this_property": ["r²SCAN single point with band energies, 6 runs (2 atoms, 6×6×6 k-mesh): from 2 s (bands at 47 k-points) to 4 s (bands at 320 k-points) on 4 vCPUs (Intel Xeon), summing to 19 s.", "BoltzTraP2, band interpolation and Boltzmann transport (2 atoms, 4 bands, 318 irreducible k-points): 28 s on 4 vCPUs (Intel Xeon).", "Together these used 3.1 vCPU-minutes."]}}